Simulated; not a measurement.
{"formula": "Ca7Mg2N6", "space_group": "C2/m", "property": "spin–orbit splittings at the band edges", "method": {"name": "r²SCAN with spin–orbit coupling", "program": "dft", "known_error": "In our tests on 11 semiconductors with no atom heavier than tellurium, r²SCAN's split-off energies were typically 5% under the measured ones (in Carrier and Wei, arXiv:cond-mat/0403409), while its gaps are usually too narrow, and its spin splittings have had only one test against measurement (Sakano et al., arXiv:1205.3005)."}, "notes": ["The bands, and so the gap, were made self-consistent with spin–orbit coupling, with no atom moved.", "The crystal has an inversion, which with time reversal keeps every level twofold, so no band's spins are split.", "Coordinates of k are in the reciprocal axes of the conventional cell.", "The remaining notes are on the crystal's structure and ground state.", "The gap in r²SCAN is typically 20 to 30% too narrow, by our tests."], "values": {"r²SCAN_gap_without_the_coupling_eV": 1.65, "r²SCAN_gap_with_the_coupling_eV": 1.65, "valence_top_at": "zone-boundary point k = (0, 1, 0.5)", "conduction_bottom_at": "Γ", "valence_spin_splitting_meV": 0, "valence_spin_splitting_coefficient_α_eV_Å": 0, "conduction_spin_splitting_meV": 0, "conduction_spin_splitting_coefficient_α_eV_Å": 0}, "structure": {"cell": {"a": 6.076, "b": 12.546, "c": 6.393, "beta": 94.23}, "sites": [["Ca", "2a", 0, 0, 0], ["Ca", "4h", 0, 0.123, 0.5], ["Ca", "8j", 0.1515, 0.328, 0.8261], ["Mg", "4i", 0.3786, 0, 0.6721], ["N", "4i", 0.2568, 0, 0.3416], ["N", "8j", 0.2412, 0.3554, 0.1966]], "relaxed_in": "r²SCAN", "starting_structure": "a calculated one from the Alexandria database"}, "ground_state": {"method": "r²SCAN", "program": "dft", "energy_above_hull_meV_per_atom": 81, "magnetic_order": "none"}, "notes_on_the_results": {"notes": ["Without the coupling, neither edge is a threefold level that lies clear of the other bands, so no split-off energy is given."]}, "run_times": {"this_property": ["r²SCAN+SOC single point with band energies (15 atoms, 36 k-points, with a search for the band edges over many further k-points): 14 s on 16 vCPUs (AMD EPYC)."]}}